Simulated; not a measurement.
{"formula": "MnTi2(PO4)3", "space_group": "R-3c", "property": "Bader charges", "method": {"name": "r²SCAN+U (U = 1.7 eV on Mn and 1.4 eV on Ti), with Bader's analysis of the density", "program": "our DFT code", "known_error": "In our tests on over 100 crystals, our DFT code's and VASP's mean charges of an element differed by 0.01 e in the median, and by about 0.3 e at most, in perchlorates, where our DFT code's match a calculation with all the electrons."}, "notes": ["A Bader charge is not an oxidation state: in a salt it's usually smaller, and in an alloy it also counts how the atoms share the space.", "Our own script averages the atoms' charges, and gives any maximum of the density on a bond between two like atoms of a non-metal or metalloid to those atoms.", "The remaining notes are on the crystal's structure and ground state.", "In our tests on oxides, the gap in r²SCAN with a U missed measured ones by 0.5 eV on average, and was about as often too wide as too narrow.", "r²SCAN+U can choose the wrong magnetic order, or give one to a crystal that really has none."], "caution": "The crystal's structure or ground state is in some doubt; see the notes after the results.", "structure": {"cell": {"a": 8.623, "c": 20.936}, "sites": [["Mn", "6b", 0, 0, 0], ["Ti", "12c", 0, 0, 0.1445], ["P", "18e", 0.2934, 0, 0.25], ["O", "36f", -0.003, 0.1914, 0.1901], ["O", "36f", 0.0196, 0.1856, 0.9219]], "relaxed_in": "r²SCAN+U (U = 1.7 eV on Mn and 1.4 eV on Ti)", "starting_structure": "a calculated one from the Materials Project"}, "values": {"mean_charges_e": {"Mn": 1.63, "Ti": 2.35, "P": 3.91, "O": -1.5}, "mean_basin_volumes_Å3": {"Mn": 11.7, "Ti": 7.3, "P": 2.8, "O": 15.6}}, "ground_state": {"method": "r²SCAN+U", "program": "our DFT code", "energy_above_hull_meV_per_atom": 1, "magnetic_order": "ferrimagnetic", "kind_of_order_is_decided_in_this_method": false}, "notes_on_the_results": {"notes": ["The remaining notes are on the crystal's structure and ground state.", "The magnetic order is undecided, since the lowest states are too close to rank with confidence."]}, "run_times": {"this_property": ["Our DFT code, r²SCAN+U single point with Bader charges (36 atoms, 108 k-points, spin-polarised): 55 s on 16 vCPUs (Intel Xeon)."]}}